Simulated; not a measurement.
{"formula": "LaEuCuO4", "space_group": "I4mm", "property": "Mössbauer parameters", "of": {"nucleus": "151Eu"}, "method": {"name": "r²SCAN", "program": "dft", "known_error": "In our tests its isomer shifts missed 26 measured ones by 1.3 mm/s on average, of a range of 14."}, "notes": ["The parameters are for atoms at rest. Velocities are for the γ ray of 21.54 keV. They are calculated without the U, on the structure and in the magnetic order that r²SCAN+U gave. The coupling is eQVzz, for the ground level's tabulated quadrupole moment Q of +903 mb (Stone, IAEA, INDC(NDS)-0833, 2021).", "The isomer shift is against EuF₃, from the density at the nucleus by a straight line that is fitted to the measured shifts of 26 sites. It spreads the shifts of Eu(II) about half as widely again as they are measured. For Eu(III) it has held only in oxides and a fluoride. Beside Cl and Br, r²SCAN left that ion partly divalent, and its shift 4 mm/s too low. We haven't compared this nucleus's calculated couplings with measured ones.", "Spin–orbit coupling is left out, which can move the gradients at and beside Eu. In our tests it moved some heavy elements' by next to nothing, and Bi's in Bi₂Se₃ by over half.", "The gradients are those of the magnetic state, whose order, uneven filling of the orbitals or slight distortion can give a site a gradient or an asymmetry that the structure's symmetry forbids.", "The line was fitted to shifts from −13.6 to +0.8 mm/s, so one outside that range may be further off.", "The remaining notes are on the crystal's structure and ground state.", "r²SCAN puts Eu's filled 4f levels too high, which narrows the gap of a compound of divalent Eu or closes it, and its volume can be 5% too small. It also binds trivalent Eu too weakly, by about 0.6 eV for each Eu atom beyond its usual error, in our test against measurement.", "Beside the open 4f shell of trivalent Ce, Eu or Yb, the gap in r²SCAN+U usually opens at the 4f levels, and was 4 to 8 times too narrow in our tests on five oxides.", "r²SCAN+U can choose the wrong magnetic order, or give one to a crystal that really has none."], "caution": "The crystal's structure or ground state is in some doubt; see the notes after the results.", "structure": {"cell": {"a": 3.946, "c": 12.267}, "sites": [["La", "2a", 0, 0, 0], ["Eu", "2a", 0, 0, 0.2967], ["Cu", "2a", 0, 0, 0.6573], ["O", "4b", 0, 0.5, 0.1555], ["O", "4b", 0, 0.5, 0.3955]], "relaxed_in": "r²SCAN+U (U = 3 eV on Cu)", "starting_structure": "a calculated one, made by putting other elements into a structure from the Materials Project or the Crystallography Open Database and relaxing it with the learned potential PET-OMat"}, "values": {"sites": {"Eu": {"isomer_shift_mm_per_s": 1.2, "quadrupole_coupling_mm_per_s": null}}}, "ground_state": {"method": "r²SCAN+U", "program": "dft", "energy_above_hull_meV_per_atom": 0, "magnetic_order": "antiferromagnetic"}, "notes_on_the_results": {"notes": ["At Eu the calculation gives a quadrupole coupling eQVzz of +4.73 mm/s, from Vzz = +3.77 along c and η = 0.00, with Vzz in 10²¹ V/m².", "No quadrupole coupling is given as a value, since the f shell isn't half full, and this calculation can't be relied on for which of its orbitals are filled.", "No hyperfine field is given, since in our tests at Eu and Gd its contact part was 3 to 8 times the whole measured field.", "The remaining notes are on the crystal's structure and ground state.", "Its Eu has a moment of about 6 μB, which marks it as trivalent, or nearly so. The real trivalent ion has no moment in its ground state, since its orbital moment, which is left out here, cancels its spin. r²SCAN+U also puts its one empty majority-spin 4f level at or just above the Fermi level, which closes any real gap or makes it far too narrow.", "The electrons with a U may settle in several states, and this is the lowest that a search found in this cell."]}, "run_times": {"this_property": ["r²SCAN single point (14 atoms, 48 k-points, spin-polarised): 67 s on 4 vCPUs (Intel Xeon).", "r²SCAN single point (14 atoms, 200 k-points, spin-polarised): 43 s on 16 vCPUs (AMD EPYC).", "r²SCAN single point with electric field gradients (14 atoms, 200 k-points, spin-polarised): 60 s on 16 vCPUs (Intel Xeon).", "Together these used 32 vCPU-minutes."]}}